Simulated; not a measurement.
{"material": "amorphous Al₂Hf₂O₇ on Ge", "family": "amorphous insulators on silicon, germanium and other cubic channels", "design": {"channel": "Ge", "host": "Hf", "guest": "Al", "share": 0.5, "nitrogen": 0}, "what": "one periodic stack of amorphous Al₂Hf₂O₇ and Ge(001), with two interfaces", "formula": "Al24Hf24Ge88O100", "method": "A stack is periodic, with two abrupt interfaces on Ge(001), and has no native oxide, interlayer, hydrogen or fixed charge. The insulator has just enough extra anions to take the electrons of the faces' cut bonds. The insulator was melted and quenched between the faces by the learned potential PET-MAD, with every mass set to 25 u, under restraints that keep the channel whole, its back bonds free of anions, the anions apart and the film unpolarised. Then r²SCAN relaxed it for up to about eight steps at one k-point, with the channel's inner planes held, and lined up the two sides by the potentials at their atoms. The insulator's edges are medians over 6 cells of the glass alone, which PET-MAD quenched and r²SCAN relaxed. They are from PBE0 with 1/ε∞ of exact exchange, in one snapshot of PET-MAD's zero-point and 300 K vibrations. The channel's edges are HSE06's at r²SCAN's lattice, with the valence edge raised as spin–orbit coupling raises r²SCAN's. The code is our DFT code, but for the channel's lattice and spin–orbit shift and the glass's ε∞, which are VASP's.", "check_against_measurements": {"summary": "This method failed its check, against internal photoemission from one group on 12 channels and photoemission from seven groups on silicon. Between channels, a change in the insulator's conduction edge over the channel's valence edge was 0.68 eV off (root mean square), where 0.5 was allowed and predicting no change gives 0.70. A change of insulator was 0.69 eV off for electrons, against 0.64, and 0.87 for holes, against 0.92. Without silica, both were about twice as far off as predicting no change. Against internal photoemission, the conduction edges of insulators other than silica lay 0.5 eV too low on silicon, on average, and 0.5 eV too high on germanium. Barriers for holes were 0.7 eV too high on average, and Al₂O₃'s and HfO₂'s on silicon 0.9 to 2.3 eV too high. Nine of the alloy channels weren't compared, SiGe among them. The channel's gap, which the barrier for electrons subtracts, is unchecked, as are the density, the permittivity and the bonds.", "properties": {}}, "caveats": ["The potential feels no long-range field, and it sets where the ions near the interface end up, and so the interface's dipole. Melting eight pairs again in r²SCAN moved their mean barriers by up to 0.7 eV, and the standard errors leave that out.", "A stack has a gap if r²SCAN gives it over 0.3 eV at its one k-point. The others are averaged in, and the mean is unsound if they are the majority.", "By our own rule, a cell is partly crystallised if its cations' strongest Bragg peak is over half a perfect crystal's. Glassy ones have 0.15 to 0.4 of it, and some lie between.", "The hybrid's gaps of these glasses can miss those of real films by about 2 eV either way. Silica's is 9.9 eV against a measured 8.9 (Afanas'ev and Stesmans, 2000)."], "against_photoemission": "This very pair wasn't compared. In the check's Al₂O₃ on Ge, the insulator's conduction edge over the channel's valence edge is 0.58 eV above one group's measured value, and the barrier for holes is 0.48 eV above what follows from that group's gap of the insulator. In the check's HfO₂ on Ge, the insulator's conduction edge over the channel's valence edge is 0.52 eV above one group's measured value, and the barrier for holes is within 0.1 eV of what follows from that group's gap of the insulator. In the check's Hf₂La₂O₇ on Ge, the insulator's conduction edge over the channel's valence edge is 0.71 eV above one group's measured value, and the barrier for holes is 0.65 eV below what follows from that group's gap of the insulator. This design may miss by another amount.", "this_stack": {"electron_barrier_ev": 3.226, "hole_barrier_ev": 2.799, "r2scan_gap_at_one_k_point_ev": 0.936}, "mean_of_all_stacks": {"electron_barrier_ev": 3.078, "hole_barrier_ev": 2.946, "percent_with_a_gap": 90.0}, "partly_crystallised": false, "strongest_bragg_peak_of_the_cations": 0.282, "mean_atom_of_the_channel_faces": {"bonds_to_insulator_anions": 2.062, "bonds_to_insulator_cations": 0.25, "bonds_along_the_face": 0.0, "share_with_under_four_bonds": 0.0}, "largest_force_left_ev_angstrom": 0.113, "quench_ps": 13.8, "structure_from_learned_potential": {"lattice_angstrom": [[11.361, 0.0, 0.0], [0.0, 11.361, 0.0], [0.0, 0.0, 30.373]], "sites_fractional": [["Ge", 0.0332, 0.0195, 0.4649], ["Ge", 0.2433, 0.2318, 0.4607], ["Ge", 0.0224, 0.5434, 0.4718], ["Ge", 0.2299, 0.7494, 0.465], ["Ge", 0.5236, 0.0361, 0.4722], ["Ge", 0.7453, 0.2446, 0.4596], ["Ge", 0.52, 0.5332, 0.4708], ["Ge", 0.7461, 0.7344, 0.4741], ["Ge", 0.1294, 0.3888, 0.4248], ["Ge", 0.3858, 0.1257, 0.4172], ["Ge", 0.1251, 0.8786, 0.4156], ["Ge", 0.3725, 0.6281, 0.4228], ["Ge", 0.6229, 0.3879, 0.4215], ["Ge", 0.887, 0.1265, 0.4194], ["Ge", 0.63, 0.8796, 0.4291], ["Ge", 0.8777, 0.6329, 0.4216], ["Ge", 0.0061, 0.2603, 0.3753], ["Ge", 0.2563, 0.0015, 0.3726], ["Ge", 0.9985, 0.7525, 0.3729], ["Ge", 0.2543, 0.5018, 0.3749], ["Ge", 0.5048, 0.2577, 0.3735], ["Ge", 0.7524, 0.9993, 0.3767], ["Ge", 0.502, 0.7567, 0.3779], ["Ge", 0.7547, 0.5041, 0.375], ["Ge", 0.125, 0.125, 0.3273], ["Ge", 0.375, 0.375, 0.3273], ["Ge", 0.125, 0.625, 0.3273], ["Ge", 0.375, 0.875, 0.3273], ["Ge", 0.625, 0.125, 0.3273], ["Ge", 0.875, 0.375, 0.3273], ["Ge", 0.625, 0.625, 0.3273], ["Ge", 0.875, 0.875, 0.3273], ["Ge", 0.0, 0.0, 0.2805], ["Ge", 0.25, 0.25, 0.2805], ["Ge", 0.0, 0.5, 0.2805], ["Ge", 0.25, 0.75, 0.2805], ["Ge", 0.5, 0.0, 0.2805], ["Ge", 0.75, 0.25, 0.2805], ["Ge", 0.5, 0.5, 0.2805], ["Ge", 0.75, 0.75, 0.2805], ["Ge", 0.125, 0.375, 0.2338], ["Ge", 0.375, 0.125, 0.2338], ["Ge", 0.125, 0.875, 0.2338], ["Ge", 0.375, 0.625, 0.2338], ["Ge", 0.625, 0.375, 0.2338], ["Ge", 0.875, 0.125, 0.2338], ["Ge", 0.625, 0.875, 0.2338], ["Ge", 0.875, 0.625, 0.2338], ["Ge", 0.0, 0.25, 0.187], ["Ge", 0.25, 0.0, 0.187], ["Ge", 0.0, 0.75, 0.187], ["Ge", 0.25, 0.5, 0.187], ["Ge", 0.5, 0.25, 0.187], ["Ge", 0.75, 0.0, 0.187], ["Ge", 0.5, 0.75, 0.187], ["Ge", 0.75, 0.5, 0.187], ["Ge", 0.125, 0.125, 0.1403], ["Ge", 0.375, 0.375, 0.1403], ["Ge", 0.125, 0.625, 0.1403], ["Ge", 0.375, 0.875, 0.1403], ["Ge", 0.625, 0.125, 0.1403], ["Ge", 0.875, 0.375, 0.1403], ["Ge", 0.625, 0.625, 0.1403], ["Ge", 0.875, 0.875, 0.1403], ["Ge", 0.0058, 0.9952, 0.0931], ["Ge", 0.2582, 0.2454, 0.0912], ["Ge", 0.0056, 0.4986, 0.0963], ["Ge", 0.252, 0.7464, 0.0935], ["Ge", 0.5057, 0.999, 0.0912], ["Ge", 0.7458, 0.2509, 0.0916], ["Ge", 0.5047, 0.5012, 0.0906], ["Ge", 0.7481, 0.7497, 0.0934], ["Ge", 0.1438, 0.3932, 0.0499], ["Ge", 0.3943, 0.1277, 0.0405], ["Ge", 0.1337, 0.8713, 0.0451], ["Ge", 0.3914, 0.6431, 0.0464], ["Ge", 0.631, 0.3779, 0.0395], ["Ge", 0.8724, 0.1167, 0.0492], ["Ge", 0.6303, 0.8731, 0.0436], ["Ge", 0.8769, 0.6187, 0.0518], ["Ge", 0.0051, 0.2583, 0.0173], ["Ge", 0.2978, 0.9615, 0.0006], ["Ge", 0.9784, 0.7609, 0.0053], ["Ge", 0.2825, 0.5092, 0.999], ["Ge", 0.4835, 0.2884, 0.9883], ["Ge", 0.7641, 0.99, 0.9963], ["Ge", 0.508, 0.761, 0.99], ["Ge", 0.7993, 0.4741, 0.9991], ["O", 0.6643, 0.2281, 0.7463], ["O", 0.1382, 0.3189, 0.6978], ["O", 0.9475, 0.9235, 0.5957], ["O", 0.3029, 0.3713, 0.8818], ["O", 0.5726, 0.2294, 0.5681], ["O", 0.8771, 0.7801, 0.8863], ["O", 0.9082, 0.3562, 0.9843], ["O", 0.5343, 0.6291, 0.9603], ["O", 0.1134, 0.5098, 0.7395], ["O", 0.9472, 0.8894, 0.8158], ["O", 0.0754, 0.6557, 0.8703], ["Hf", 0.0669, 0.5683, 0.6203], ["Hf", 0.9731, 0.3997, 0.7105], ["O", 0.2658, 0.096, 0.5703], ["O", 0.3529, 0.8995, 0.6301], ["Hf", 0.6187, 0.1327, 0.6288], ["O", 0.1289, 0.6959, 0.784], ["Al", 0.4691, 0.8041, 0.7414], ["O", 0.1533, 0.9412, 0.7923], ["Hf", 0.2929, 0.7363, 0.6496], ["O", 0.8142, 0.5502, 0.9506], ["O", 0.3679, 0.9289, 0.7199], ["O", 0.9441, 0.4716, 0.512], ["Hf", 0.1059, 0.086, 0.9157], ["O", 0.2719, 0.1327, 0.6779], ["Hf", 0.6135, 0.5889, 0.8263], ["O", 0.5112, 0.295, 0.9329], ["Al", 0.6212, 0.9558, 0.9081], ["Hf", 0.0425, 0.6826, 0.7258], ["O", 0.2914, 0.6094, 0.8361], ["O", 0.7386, 0.7414, 0.8018], ["O", 0.6472, 0.1351, 0.4868], ["Al", 0.6016, 0.6835, 0.9121], ["Al", 0.7906, 0.9481, 0.6005], ["O", 0.7168, 0.6219, 0.8805], ["O", 0.1032, 0.6779, 0.4972], ["O", 0.512, 0.7102, 0.8644], ["O", 0.8949, 0.1463, 0.8263], ["O", 0.085, 0.9098, 0.8963], ["O", 0.8133, 0.2154, 0.5919], ["Hf", 0.1109, 0.8106, 0.84], ["Al", 0.809, 0.8384, 0.8385], ["O", 0.8883, 0.6211, 0.7548], ["O", 0.6904, 0.0376, 0.5723], ["O", 0.2861, 0.8346, 0.8693], ["O", 0.7924, 0.411, 0.7006], ["O", 0.5681, 0.4663, 0.7113], ["Hf", 0.988, 0.3173, 0.8341], ["O", 0.8789, 0.8812, 0.9807], ["O", 0.0951, 0.1989, 0.7985], ["O", 0.415, 0.6931, 0.6993], ["Hf", 0.3534, 0.9116, 0.5569], ["O", 0.6643, 0.2825, 0.6539], ["O", 0.6291, 0.6373, 0.4917], ["O", 0.6475, 0.1714, 0.8685], ["Hf", 0.9294, 0.988, 0.6827], ["Al", 0.3473, 0.2474, 0.6514], ["O", 0.5674, 0.0361, 0.7935], ["O", 0.3173, 0.8392, 0.4973], ["Hf", 0.0325, 0.797, 0.5567], ["Al", 0.3794, 0.7403, 0.8381], ["O", 0.451, 0.0404, 0.5243], ["O", 0.4775, 0.7879, 0.561], ["Al", 0.4598, 0.5629, 0.7313], ["O", 0.253, 0.0176, 0.9479], ["Hf", 0.6818, 0.4975, 0.6505], ["Hf", 0.1987, 0.516, 0.8862], ["O", 0.3522, 0.3695, 0.9961], ["O", 0.1736, 0.9007, 0.5612], ["Hf", 0.9994, 0.0458, 0.7845], ["Hf", 0.6542, 0.058, 0.7403], ["Al", 0.3656, 0.4718, 0.6302], ["O", 0.0945, 0.2417, 0.8832], ["O", 0.3359, 0.2817, 0.5027], ["O", 0.9408, 0.2437, 0.6777], ["O", 0.8402, 0.023, 0.7417], ["O", 0.9004, 0.4933, 0.8442], ["Al", 0.6738, 0.3777, 0.7384], ["Al", 0.302, 0.9654, 0.7725], ["Hf", 0.8036, 0.1273, 0.8827], ["Al", 0.8193, 0.2868, 0.645], ["O", 0.0563, 0.0633, 0.7215], ["O", 0.5206, 0.6557, 0.7723], ["Al", 0.7089, 0.1788, 0.5467], ["Hf", 0.928, 0.35, 0.5608], ["O", 0.069, 0.4229, 0.5892], ["Hf", 0.7569, 0.7466, 0.732], ["Al", 0.7896, 0.7005, 0.5788], ["O", 0.7788, 0.0325, 0.6523], ["Al", 0.9909, 0.3262, 0.9309], ["O", 0.6143, 0.824, 0.9369], ["O", 0.2276, 0.5359, 0.6581], ["O", 0.8374, 0.4254, 0.6174], ["O", 0.0255, 0.2099, 0.55], ["Hf", 0.5168, 0.6197, 0.5701], ["O", 0.7305, 0.9518, 0.8657], ["Al", 0.333, 0.963, 0.8974], ["O", 0.7352, 0.813, 0.6091], ["Hf", 0.9089, 0.6021, 0.898], ["O", 0.3316, 0.3336, 0.6015], ["Hf", 0.2564, 0.22, 0.8332], ["O", 0.7913, 0.2823, 0.5135], ["O", 0.8259, 0.7555, 0.5236], ["O", 0.7094, 0.6441, 0.6846], ["O", 0.3192, 0.1114, 0.7881], ["Al", 0.8537, 0.5068, 0.7903], ["O", 0.1527, 0.7123, 0.5986], ["O", 0.4823, 0.0004, 0.8852], ["O", 0.6877, 0.59, 0.5873], ["O", 0.984, 0.5589, 0.6774], ["O", 0.0603, 0.0773, 0.6391], ["O", 0.879, 0.2875, 0.8938], ["O", 0.3646, 0.6185, 0.605], ["O", 0.1545, 0.7633, 0.6871], ["O", 0.5217, 0.4869, 0.6224], ["Hf", 0.0882, 0.0635, 0.5734], ["Al", 0.2368, 0.4418, 0.7073], ["Hf", 0.3957, 0.213, 0.558], ["O", 0.5311, 0.464, 0.856], ["O", 0.3838, 0.8344, 0.7912], ["O", 0.4644, 0.5068, 0.5232], ["O", 0.2537, 0.5598, 0.9464], ["O", 0.9389, 0.664, 0.5879], ["O", 0.618, 0.8578, 0.7316], ["O", 0.9132, 0.818, 0.706], ["O", 0.9254, 0.3737, 0.7731], ["O", 0.3244, 0.5041, 0.7521], ["Al", 0.5286, 0.1102, 0.8409], ["O", 0.9957, 0.9606, 0.5163], ["Al", 0.3889, 0.0159, 0.6713], ["O", 0.3645, 0.3767, 0.6808], ["O", 0.7043, 0.4733, 0.785], ["Al", 0.115, 0.1677, 0.6834], ["O", 0.0064, 0.7272, 0.9503], ["O", 0.9319, 0.0373, 0.9206], ["Al", 0.4589, 0.3489, 0.8819], ["O", 0.1512, 0.1152, 0.4803], ["O", 0.3946, 0.8628, 0.9701], ["O", 0.7014, 0.0484, 0.9468], ["O", 0.5469, 0.055, 0.6849], ["Al", 0.9509, 0.8711, 0.9245], ["O", 0.0666, 0.2136, 0.9646], ["O", 0.1411, 0.4281, 0.8244], ["O", 0.4381, 0.1377, 0.6255], ["O", 0.0392, 0.4643, 0.9146], ["O", 0.2462, 0.0778, 0.872], ["Al", 0.2035, 0.5493, 0.7897], ["O", 0.436, 0.2322, 0.8437]]}, "structure_after_r2scan": {"lattice_angstrom": [[11.361, 0.0, 0.0], [0.0, 11.361, 0.0], [0.0, 0.0, 30.373]], "sites_fractional": [["Ge", 0.0254, 0.0168, 0.4642], ["Ge", 0.2359, 0.2287, 0.46], ["Ge", 0.0119, 0.5341, 0.471], ["Ge", 0.2198, 0.742, 0.464], ["Ge", 0.5118, 0.0308, 0.4717], ["Ge", 0.7339, 0.2387, 0.4598], ["Ge", 0.5128, 0.5302, 0.4698], ["Ge", 0.7392, 0.729, 0.4718], ["Ge", 0.1249, 0.3865, 0.4247], ["Ge", 0.3786, 0.1239, 0.4167], ["Ge", 0.1185, 0.8756, 0.4156], ["Ge", 0.3669, 0.6256, 0.4223], ["Ge", 0.6166, 0.3841, 0.4217], ["Ge", 0.8795, 0.1256, 0.42], ["Ge", 0.6238, 0.8773, 0.4293], ["Ge", 0.8725, 0.6284, 0.4206], ["Ge", 0.0022, 0.2573, 0.3751], ["Ge", 0.2519, 0.9974, 0.3721], ["Ge", 0.995, 0.7487, 0.372], ["Ge", 0.2507, 0.4986, 0.3741], ["Ge", 0.501, 0.2536, 0.3729], ["Ge", 0.7483, 0.997, 0.3762], ["Ge", 0.4989, 0.7541, 0.3773], ["Ge", 0.7503, 0.4996, 0.3742], ["Ge", 0.125, 0.125, 0.3273], ["Ge", 0.375, 0.375, 0.3273], ["Ge", 0.125, 0.625, 0.3273], ["Ge", 0.375, 0.875, 0.3273], ["Ge", 0.625, 0.125, 0.3273], ["Ge", 0.875, 0.375, 0.3273], ["Ge", 0.625, 0.625, 0.3273], ["Ge", 0.875, 0.875, 0.3273], ["Ge", 0.0, 0.0, 0.2805], ["Ge", 0.25, 0.25, 0.2805], ["Ge", 0.0, 0.5, 0.2805], ["Ge", 0.25, 0.75, 0.2805], ["Ge", 0.5, 0.0, 0.2805], ["Ge", 0.75, 0.25, 0.2805], ["Ge", 0.5, 0.5, 0.2805], ["Ge", 0.75, 0.75, 0.2805], ["Ge", 0.125, 0.375, 0.2338], ["Ge", 0.375, 0.125, 0.2338], ["Ge", 0.125, 0.875, 0.2338], ["Ge", 0.375, 0.625, 0.2338], ["Ge", 0.625, 0.375, 0.2338], ["Ge", 0.875, 0.125, 0.2338], ["Ge", 0.625, 0.875, 0.2338], ["Ge", 0.875, 0.625, 0.2338], ["Ge", 0.0, 0.25, 0.187], ["Ge", 0.25, 0.0, 0.187], ["Ge", 0.0, 0.75, 0.187], ["Ge", 0.25, 0.5, 0.187], ["Ge", 0.5, 0.25, 0.187], ["Ge", 0.75, 0.0, 0.187], ["Ge", 0.5, 0.75, 0.187], ["Ge", 0.75, 0.5, 0.187], ["Ge", 0.125, 0.125, 0.1403], ["Ge", 0.375, 0.375, 0.1403], ["Ge", 0.125, 0.625, 0.1403], ["Ge", 0.375, 0.875, 0.1403], ["Ge", 0.625, 0.125, 0.1403], ["Ge", 0.875, 0.375, 0.1403], ["Ge", 0.625, 0.625, 0.1403], ["Ge", 0.875, 0.875, 0.1403], ["Ge", 0.0028, 0.996, 0.0935], ["Ge", 0.2562, 0.2465, 0.0914], ["Ge", 0.0042, 0.499, 0.0966], ["Ge", 0.2501, 0.7471, 0.0939], ["Ge", 0.5031, 0.9993, 0.0915], ["Ge", 0.7444, 0.2505, 0.0922], ["Ge", 0.5028, 0.5007, 0.0911], ["Ge", 0.7475, 0.7492, 0.094], ["Ge", 0.1365, 0.3893, 0.0493], ["Ge", 0.3869, 0.1246, 0.0403], ["Ge", 0.1258, 0.8685, 0.0454], ["Ge", 0.3837, 0.6372, 0.0466], ["Ge", 0.6269, 0.3751, 0.0399], ["Ge", 0.8659, 0.1135, 0.0491], ["Ge", 0.6247, 0.8686, 0.0444], ["Ge", 0.8732, 0.616, 0.052], ["Ge", 0.9963, 0.2554, 0.018], ["Ge", 0.2873, 0.9594, 0.0014], ["Ge", 0.972, 0.7568, 0.0054], ["Ge", 0.2727, 0.5036, 0.9995], ["Ge", 0.4768, 0.2845, 0.9896], ["Ge", 0.7568, 0.9842, 0.9973], ["Ge", 0.5008, 0.756, 0.9918], ["Ge", 0.7937, 0.4717, 0.0003], ["O", 0.6431, 0.2182, 0.7478], ["O", 0.1182, 0.3074, 0.6986], ["O", 0.9317, 0.9113, 0.5928], ["O", 0.2864, 0.3625, 0.8832], ["O", 0.5565, 0.2181, 0.5687], ["O", 0.8616, 0.7716, 0.887], ["O", 0.8987, 0.3522, 0.9852], ["O", 0.5213, 0.6226, 0.9616], ["O", 0.0933, 0.4985, 0.74], ["O", 0.9294, 0.8801, 0.8159], ["O", 0.0581, 0.6471, 0.8701], ["Hf", 0.0464, 0.555, 0.6199], ["Hf", 0.9535, 0.3884, 0.7107], ["O", 0.2494, 0.0843, 0.57], ["O", 0.3347, 0.8887, 0.6306], ["Hf", 0.6027, 0.12, 0.6286], ["O", 0.1097, 0.6853, 0.7836], ["Al", 0.4488, 0.7952, 0.741], ["O", 0.1367, 0.9338, 0.7926], ["Hf", 0.2725, 0.7259, 0.6488], ["O", 0.8016, 0.5449, 0.9511], ["O", 0.3503, 0.9213, 0.72], ["O", 0.9354, 0.4589, 0.5111], ["Hf", 0.0913, 0.0787, 0.9162], ["O", 0.2527, 0.122, 0.6773], ["Hf", 0.5955, 0.5801, 0.8267], ["O", 0.4993, 0.2895, 0.9339], ["Al", 0.6057, 0.9502, 0.9093], ["Hf", 0.0226, 0.6716, 0.7254], ["O", 0.2732, 0.6017, 0.8358], ["O", 0.7214, 0.7323, 0.8023], ["O", 0.6352, 0.129, 0.4866], ["Al", 0.5839, 0.677, 0.9126], ["Al", 0.7757, 0.9361, 0.5988], ["O", 0.699, 0.6152, 0.8809], ["O", 0.0921, 0.6695, 0.4958], ["O", 0.4937, 0.7024, 0.8651], ["O", 0.8774, 0.1376, 0.8275], ["O", 0.0684, 0.9046, 0.8948], ["O", 0.7969, 0.2049, 0.5919], ["Hf", 0.0937, 0.8019, 0.8392], ["Al", 0.7918, 0.8289, 0.8392], ["O", 0.8682, 0.6105, 0.7546], ["O", 0.6762, 0.0268, 0.571], ["O", 0.2693, 0.8264, 0.8691], ["O", 0.7726, 0.4001, 0.7014], ["O", 0.5488, 0.4566, 0.7121], ["Hf", 0.9695, 0.308, 0.8345], ["O", 0.8694, 0.8746, 0.9817], ["O", 0.0777, 0.1893, 0.7998], ["O", 0.3952, 0.683, 0.6998], ["Hf", 0.3371, 0.9032, 0.5568], ["O", 0.6474, 0.2693, 0.6542], ["O", 0.6233, 0.6323, 0.4892], ["O", 0.6301, 0.1575, 0.871], ["Hf", 0.9093, 0.9795, 0.6836], ["Al", 0.3302, 0.2362, 0.6513], ["O", 0.5493, 0.0249, 0.7948], ["O", 0.3028, 0.8318, 0.4976], ["Hf", 0.0185, 0.7827, 0.5552], ["Al", 0.3626, 0.7319, 0.8376], ["O", 0.4367, 0.0316, 0.5234], ["O", 0.4594, 0.7779, 0.5622], ["Al", 0.4402, 0.5531, 0.7318], ["O", 0.2389, 0.0072, 0.948], ["Hf", 0.6644, 0.4873, 0.651], ["Hf", 0.1836, 0.5084, 0.8865], ["O", 0.3477, 0.3669, 0.9986], ["O", 0.1585, 0.8867, 0.5624], ["Hf", 0.9817, 0.0376, 0.785], ["Hf", 0.634, 0.0483, 0.7413], ["Al", 0.346, 0.461, 0.6306], ["O", 0.0761, 0.2349, 0.8844], ["O", 0.3267, 0.2748, 0.5032], ["O", 0.9211, 0.2312, 0.6781], ["O", 0.8202, 0.0147, 0.7422], ["O", 0.8826, 0.4838, 0.844], ["Al", 0.6533, 0.3673, 0.739], ["Al", 0.285, 0.9584, 0.7725], ["Hf", 0.7882, 0.1195, 0.8842], ["Al", 0.8017, 0.2757, 0.6447], ["O", 0.0373, 0.0547, 0.7223], ["O", 0.499, 0.6455, 0.7735], ["Al", 0.6931, 0.1697, 0.5466], ["Hf", 0.9143, 0.3371, 0.5607], ["O", 0.0548, 0.4092, 0.5893], ["Hf", 0.7385, 0.7373, 0.7321], ["Al", 0.7736, 0.6883, 0.5766], ["O", 0.7615, 0.0188, 0.6512], ["Al", 0.9785, 0.3175, 0.9307], ["O", 0.5973, 0.8175, 0.9381], ["O", 0.2076, 0.5243, 0.6582], ["O", 0.8241, 0.4145, 0.6182], ["O", 0.008, 0.1951, 0.55], ["Hf", 0.4991, 0.6109, 0.5717], ["O", 0.7158, 0.9421, 0.8674], ["Al", 0.3151, 0.9559, 0.8963], ["O", 0.7191, 0.8011, 0.6068], ["Hf", 0.8926, 0.5932, 0.8974], ["O", 0.3162, 0.3225, 0.6015], ["Hf", 0.2403, 0.2141, 0.8329], ["O", 0.7764, 0.2752, 0.5141], ["O", 0.8166, 0.7457, 0.5222], ["O", 0.6906, 0.6339, 0.6851], ["O", 0.3029, 0.1042, 0.7884], ["Al", 0.8349, 0.4963, 0.7901], ["O", 0.1343, 0.6984, 0.5989], ["O", 0.4653, 0.9923, 0.8864], ["O", 0.6714, 0.5784, 0.5874], ["O", 0.9658, 0.5475, 0.6776], ["O", 0.0406, 0.0641, 0.6396], ["O", 0.8616, 0.28, 0.8954], ["O", 0.3445, 0.6065, 0.6048], ["O", 0.1355, 0.7517, 0.687], ["O", 0.503, 0.4791, 0.6239], ["Hf", 0.0715, 0.0489, 0.5738], ["Al", 0.217, 0.4304, 0.7074], ["Hf", 0.3797, 0.2013, 0.558], ["O", 0.5129, 0.4562, 0.857], ["O", 0.3651, 0.8265, 0.7911], ["O", 0.4552, 0.5041, 0.5221], ["O", 0.2424, 0.5513, 0.9465], ["O", 0.9221, 0.6508, 0.5863], ["O", 0.5985, 0.8469, 0.7322], ["O", 0.8942, 0.8088, 0.7063], ["O", 0.9071, 0.3631, 0.7735], ["O", 0.3048, 0.4935, 0.7522], ["Al", 0.5118, 0.1012, 0.8418], ["O", 0.9892, 0.9521, 0.5147], ["Al", 0.3711, 0.0058, 0.6706], ["O", 0.3447, 0.3653, 0.6811], ["O", 0.6855, 0.4631, 0.7859], ["Al", 0.0957, 0.1567, 0.6832], ["O", 0.9974, 0.7231, 0.9505], ["O", 0.9169, 0.0298, 0.9222], ["Al", 0.4423, 0.3406, 0.883], ["O", 0.1447, 0.1112, 0.4789], ["O", 0.3839, 0.8572, 0.9745], ["O", 0.6885, 0.0403, 0.9485], ["O", 0.5297, 0.0445, 0.6853], ["Al", 0.9375, 0.8633, 0.9245], ["O", 0.0545, 0.207, 0.9654], ["O", 0.1255, 0.4178, 0.825], ["O", 0.4209, 0.1253, 0.6258], ["O", 0.0242, 0.4569, 0.9147], ["O", 0.2298, 0.0723, 0.8723], ["Al", 0.1844, 0.5393, 0.7896], ["O", 0.4203, 0.2239, 0.8448]]}, "definitions": "The barrier for holes is the channel's valence edge less the insulator's, and that for electrons is the insulator's conduction edge less the channel's. By our own rule, the glass's valence edge passes over one filled level for every 20 anions, which in oxides usually puts it 0.2 to 0.7 eV under the highest, and with nitrogen can put it further. Its conduction edge passes over up to as many empty levels that are spread over fewer than ten atoms.", "run_times": ["r²SCAN and HSE06 on the channel's crystal in our DFT code (8 atoms): 44 s on 16 vCPUs (Intel Xeon).", "melt, quench and vibrations of the glass with PET-MAD, 6 runs (110 atoms): 1,183 to 3,055 s each on 4 vCPUs (AMD EPYC, Intel Xeon).", "r²SCAN relaxation of the glass in our DFT code, 6 runs (110 atoms): 103 to 421 s each on 16 vCPUs (AMD EPYC, Intel Xeon).", "levels of the glass in our DFT code, once with HSE06 and twice with dielectric-dependent PBE0, 6 runs (110 atoms): 289 to 497 s each on 16 vCPUs (AMD EPYC).", "melt and quench of the insulator on the channel with PET-MAD, 10 runs (236 atoms): 533 to 1,463 s each on 16 vCPUs (AMD EPYC, Intel Xeon).", "r²SCAN relaxation of the stack in our DFT code, 10 runs (236 atoms): 237 to 532 s each on 16 vCPUs (AMD EPYC, Intel Xeon)."]}